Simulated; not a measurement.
{"series": "Selective deposition: hexyne [3-hexyne] on each surface", "what_changes": "the surface", "about": "These values are gathered from the members' own records, and the series may have further members that aren't given here. A pair of members is compared in the methods that have both. The methods disagree on it if two put it in opposite orders, each by more than any stated margin, and it's otherwise too close to tell if one is within that margin. Signs are counted likewise. A percentage is null where the mean size is within the margin. Agreement between methods doesn't show that they're right.", "quantities": [{"quantity": "the whole molecule's adsorption energy, in eV", "methods_and_checks": ["Plane-wave PAW DFT on slabs in the DFT code. Learned potentials proposed the structures, r²SCAN+rVV10 converged them, and any other method is a single point on those. Energies have no zero-point terms. The fastest of the searched reactions is taken for each member, by transition-state theory at 250 °C and 10 Pa, so its sort can change along the series. No rate can exceed the gas's collisions with a site. A star marks what is bound to the surface, and an amorphous face is one small patch, whose sites may not be typical. A product can fall back until its by-product leaves, or until a further step uses it up, which is assumed to take a second. An H atom that splits off an arriving molecule on a metal is assumed not to return. This method's transition states missed our check against measurements: r²SCAN+rVV10 put 18 of 19, mostly of small molecules on silicon and metals, lower against the gas than experiments do, and was off by 0.38 eV on average (76% of their mean size, or 3.7 decades in a rate at 250 °C), and rev-vdW-DF2 by 0.30 eV (59%). A second check judged r²SCAN+rVV10's mean errors by pass marks that we fixed beforehand. Its measurements are mostly of small molecules, and its desorptions mostly of weakly bound ones, near 200 K. The 55 free-energy barriers to desorption from metals were 22% off, mostly too high, which passes, but is no better than guessing one value for all (rev-vdW-DF2 was 30% off, mostly too low, and misses). Without Au and Ag r²SCAN+rVV10's error is 32%, which would miss. The 31 on bare oxides and graphite were 18% off, which passes (rev-vdW-DF2 was 29% off, and misses). The 20 prefactors of desorption were 1.5 decades off, mostly too high, which only just passes, but is no better than guessing one value for all. The 16 free-energy barriers to a first reaction on metals were 26% off, mostly too low, which misses (rev-vdW-DF2 was 26% off, mostly too low, and misses). The 14 free-energy barriers to a layer's decomposition on metals were 51% off, mostly too high, which misses, and is no better than guessing one value for all (rev-vdW-DF2 was 50% off, and misses). The worst was four times too high, in a perfect layer that left its fragments no free site, and 3 more layers gave no value. The 10 chances that a precursor reacts at a collision were 4.2 decades off, too high in 8, which misses, and is no better than guessing one value for all (rev-vdW-DF2 was 4.0 decades off, too high in 8, and misses). About half of those references are our estimates from the dose that saturates a face, whereas the calculation is for its best site. The 12 chances that H₂ or CH₄ reacts at a collision with a metal were 1.6 decades off, too high in 12, which passes (rev-vdW-DF2 was 1.0 decades off, too high in 10, and passes). The 43 full layers' densities were 27% off, which misses. On metals the outcome was right for 42 of 43 molecules that react on heating, and 18 of 27 that leave whole, which misses. Another 5 of its slowest cases hadn't ended. No rate was checked for a precursor of Mo, Ru or Hf, on a native oxide, or for any precursor on a layer. These are calculated steps on ideal slabs, and no forecast of whether or where a film grows, even where the methods agree. A rule that we built on such steps called 22 of 50 published cases of selective deposition rightly (44%), where always saying “no selectivity” gets 25."], "members": [{"member": "AlN(0001), with NH₂ on three in four of the top Al atoms and NH₃ on the rest", "r²SCAN+rVV10": -0.55, "rev-vdW-DF2": -0.47, "optB88-vdW": -0.66, "HSE06-D3(BJ)": -0.55, "ωB97M-V": -0.6}, {"member": "Cu₂O(100) with 5.6 bridging OH per nm² (a model of copper's native oxide)", "r²SCAN+rVV10": -0.8, "rev-vdW-DF2": -0.64, "optB88-vdW": -0.81, "HSE06-D3(BJ)": -0.84}, {"member": "Si(100)-(2×1), with one H on each dimer atom", "note": "Our H-terminated Si(100) is taken to keep all its H, but a dimer's loss of H₂ costs only 2.2 eV on average in r²SCAN+rVV10. So a hot face has some bare dimers, whose reactions are left out, and can outweigh those that are given.", "r²SCAN+rVV10": -0.36, "rev-vdW-DF2": -0.37, "optB88-vdW": -0.51, "HSE06-D3(BJ)": -0.47, "ωB97M-V": -0.45}, {"member": "TiN(111), with a full layer of O in the places of the next N, and H on one O in three", "note": "Our oxidised TiN ends in a closed, ordered layer, in which each O is bonded to three Ti, with no terminal OH or open Ti. In r²SCAN+rVV10 at 250 °C, eight inhibitors reacted 3 to 26 decades more slowly on it than on our amorphous TiO₂, so a real, disordered oxide on TiN may be far more reactive.", "r²SCAN+rVV10": -0.87, "rev-vdW-DF2": -0.79, "optB88-vdW": -0.98}, {"member": "a disordered RuO₂ layer on Ru(0001), with 3.8 OH per nm² (a model of ruthenium's native oxide)", "r²SCAN+rVV10": -1.39, "rev-vdW-DF2": -1.0, "optB88-vdW": -1.23}, {"member": "amorphous Al₂O₃ with 7.2 OH per nm²", "note": "One of the face's protons moved to, or well towards, another atom under the bound molecule. The binding includes that, and no barrier to it was searched for.", "r²SCAN+rVV10": -0.84, "rev-vdW-DF2": -0.7, "optB88-vdW": -0.9, "HSE06-D3(BJ)": -0.88, "ωB97M-V": -0.85}, {"member": "amorphous HfO₂ with 6.7 OH per nm²", "r²SCAN+rVV10": -0.95, "rev-vdW-DF2": -0.77, "optB88-vdW": -1.01, "HSE06-D3(BJ)": -1.05, "ωB97M-V": -1.04}, {"member": "amorphous MoO₃ with 4.1 OH per nm² (a model of molybdenum's native oxide)", "note": "D3's coefficients for Mo switch near these structures, by a step of about 0.18 eV for each such atom, so HSE06-D3(BJ)'s values are less sure.", "r²SCAN+rVV10": -0.59, "rev-vdW-DF2": -0.5, "optB88-vdW": -0.71, "HSE06-D3(BJ)": -0.68}, {"member": "amorphous SiO₂ with 4.1 OH per nm²", "r²SCAN+rVV10": -0.88, "rev-vdW-DF2": -0.83, "optB88-vdW": -1.01, "HSE06-D3(BJ)": -0.93, "ωB97M-V": -0.86}, {"member": "amorphous Si₃N₄ with 4.3 NH₂ and 4.3 NH per nm²", "r²SCAN+rVV10": -0.74, "rev-vdW-DF2": -0.69, "optB88-vdW": -0.89, "HSE06-D3(BJ)": -0.83, "ωB97M-V": -0.82}, {"member": "amorphous Ta₂O₅ with 4.7 OH per nm²", "r²SCAN+rVV10": -1.0, "rev-vdW-DF2": -0.88, "optB88-vdW": -1.1, "HSE06-D3(BJ)": -1.12, "ωB97M-V": -1.0}, {"member": "amorphous TiO₂ with 4.1 OH per nm²", "r²SCAN+rVV10": -0.94, "rev-vdW-DF2": -0.84, "optB88-vdW": -1.09, "HSE06-D3(BJ)": -1.08, "ωB97M-V": -0.97}, {"member": "amorphous WO₃ with 4.1 OH per nm² (a model of tungsten's native oxide)", "note": "D3's coefficients for W switch near these structures, by a step of about 0.13 eV for each such atom, so HSE06-D3(BJ)'s values are less sure.", "r²SCAN+rVV10": -0.91, "rev-vdW-DF2": -0.83, "optB88-vdW": -1.04, "HSE06-D3(BJ)": -0.84, "ωB97M-V": -0.9}, {"member": "bare C54-TiSi₂(001)", "note": "The bound molecule has a bond far longer than in the gas (C–C, by 22%), so it's only loosely called whole.", "r²SCAN+rVV10": -3.01, "rev-vdW-DF2": -2.8, "optB88-vdW": -2.72}, {"member": "bare Co(0001)", "r²SCAN+rVV10": -3.16, "rev-vdW-DF2": -2.91, "optB88-vdW": -2.82}, {"member": "bare Cu(111)", "r²SCAN+rVV10": -1.9, "rev-vdW-DF2": -1.41, "optB88-vdW": -1.36}, {"member": "bare Mo(110)", "r²SCAN+rVV10": -4.51, "rev-vdW-DF2": -4.14, "optB88-vdW": -4.0}, {"member": "bare Pt(111)", "r²SCAN+rVV10": -3.26, "rev-vdW-DF2": -2.85, "optB88-vdW": -2.79}, {"member": "bare Ru(0001)", "r²SCAN+rVV10": -3.57, "rev-vdW-DF2": -3.21, "optB88-vdW": -3.04}, {"member": "bare TiN(100)", "r²SCAN+rVV10": -1.14, "rev-vdW-DF2": -0.75, "optB88-vdW": -0.95}, {"member": "bare W(110)", "r²SCAN+rVV10": -5.03, "rev-vdW-DF2": -4.49, "optB88-vdW": -4.3}, {"member": "bare cubic TaN(100), distorted", "note": "Our TaN(100) has only three planes, which may be too few. ", "r²SCAN+rVV10": -2.47, "rev-vdW-DF2": -2.07, "optB88-vdW": -2.24}, {"member": "hydroxylated monoclinic ZrO₂(-111), with 4.5 bridging OH per nm²", "r²SCAN+rVV10": -0.81, "rev-vdW-DF2": -0.67, "optB88-vdW": -0.88, "HSE06-D3(BJ)": -0.95, "ωB97M-V": -0.86}, {"member": "methylated amorphous SiO₂ (a model of SiOCH), with 2.8 Si–CH₃ and 1.4 OH per nm²", "rev-vdW-DF2": -0.73, "optB88-vdW": -0.94, "HSE06-D3(BJ)": -0.85, "ωB97M-V": -0.79}, {"member": "wurtzite CoO(0001) with 5.7 bridging OH per nm² (a model of cobalt's native oxide)", "note": "On the cobalt oxide, rev-vdW-DF2 and optB88-vdW nearly close the slab's gap (to 0.1 and 0.2 eV, against 0.9 in r²SCAN+rVV10 and 2.6 in HSE06-D3(BJ)), so their values there deserve less trust. For two layers' loss by heat they put the products 0.4 to 1.1 eV (18 to 36%) below r²SCAN+rVV10's, where HSE06-D3(BJ) put them 0.3 eV above.", "r²SCAN+rVV10": -0.75, "rev-vdW-DF2": -0.54, "optB88-vdW": -0.74, "HSE06-D3(BJ)": -0.7}, {"member": "β-Si₃N₄(0001) with 6.0 OH and 6.0 NH per nm²", "r²SCAN+rVV10": -0.65, "rev-vdW-DF2": -0.57, "optB88-vdW": -0.75, "HSE06-D3(BJ)": -0.67, "ωB97M-V": -0.69}]}, {"quantity": "the energy of the fastest reaction's top, from the reactants, in eV", "methods_and_checks": ["Plane-wave PAW DFT on slabs in the DFT code. Learned potentials proposed the structures, r²SCAN+rVV10 converged them, and any other method is a single point on those. Energies have no zero-point terms. The fastest of the searched reactions is taken for each member, by transition-state theory at 250 °C and 10 Pa, so its sort can change along the series. No rate can exceed the gas's collisions with a site. A star marks what is bound to the surface, and an amorphous face is one small patch, whose sites may not be typical. A product can fall back until its by-product leaves, or until a further step uses it up, which is assumed to take a second. An H atom that splits off an arriving molecule on a metal is assumed not to return. This method's transition states missed our check against measurements: r²SCAN+rVV10 put 18 of 19, mostly of small molecules on silicon and metals, lower against the gas than experiments do, and was off by 0.38 eV on average (76% of their mean size, or 3.7 decades in a rate at 250 °C), and rev-vdW-DF2 by 0.30 eV (59%). A second check judged r²SCAN+rVV10's mean errors by pass marks that we fixed beforehand. Its measurements are mostly of small molecules, and its desorptions mostly of weakly bound ones, near 200 K. The 55 free-energy barriers to desorption from metals were 22% off, mostly too high, which passes, but is no better than guessing one value for all (rev-vdW-DF2 was 30% off, mostly too low, and misses). Without Au and Ag r²SCAN+rVV10's error is 32%, which would miss. The 31 on bare oxides and graphite were 18% off, which passes (rev-vdW-DF2 was 29% off, and misses). The 20 prefactors of desorption were 1.5 decades off, mostly too high, which only just passes, but is no better than guessing one value for all. The 16 free-energy barriers to a first reaction on metals were 26% off, mostly too low, which misses (rev-vdW-DF2 was 26% off, mostly too low, and misses). The 14 free-energy barriers to a layer's decomposition on metals were 51% off, mostly too high, which misses, and is no better than guessing one value for all (rev-vdW-DF2 was 50% off, and misses). The worst was four times too high, in a perfect layer that left its fragments no free site, and 3 more layers gave no value. The 10 chances that a precursor reacts at a collision were 4.2 decades off, too high in 8, which misses, and is no better than guessing one value for all (rev-vdW-DF2 was 4.0 decades off, too high in 8, and misses). About half of those references are our estimates from the dose that saturates a face, whereas the calculation is for its best site. The 12 chances that H₂ or CH₄ reacts at a collision with a metal were 1.6 decades off, too high in 12, which passes (rev-vdW-DF2 was 1.0 decades off, too high in 10, and passes). The 43 full layers' densities were 27% off, which misses. On metals the outcome was right for 42 of 43 molecules that react on heating, and 18 of 27 that leave whole, which misses. Another 5 of its slowest cases hadn't ended. No rate was checked for a precursor of Mo, Ru or Hf, on a native oxide, or for any precursor on a layer. These are calculated steps on ideal slabs, and no forecast of whether or where a film grows, even where the methods agree. A rule that we built on such steps called 22 of 50 published cases of selective deposition rightly (44%), where always saying “no selectivity” gets 25."], "members": [{"member": "AlN(0001), with NH₂ on three in four of the top Al atoms and NH₃ on the rest", "note": "N–H* + hexyne → N–(hexyne·H)*. Its top is the highest structure on the lowest way through all that DFT's search calculated, and may be no true saddle. ", "r²SCAN+rVV10": 1.25, "rev-vdW-DF2": 1.26, "optB88-vdW": 1.15, "HSE06-D3(BJ)": 1.35, "ωB97M-V": 1.5}, {"member": "Cu₂O(100) with 5.6 bridging OH per nm² (a model of copper's native oxide)", "note": "O–H* + hexyne → O–(hexyne·H)*, with one of the face's O pulled off it and onto the C. Its top is that of an earlier step, on the one way that DFT traced back from its path's start, and another way might be lower.", "r²SCAN+rVV10": 0.44, "rev-vdW-DF2": 0.69, "optB88-vdW": 0.6, "HSE06-D3(BJ)": 1.14}, {"member": "Si(100)-(2×1), with one H on each dimer atom", "note": "Si–H* + hexyne → Si–(hexyne·H)*. Its saddle is DFT's version of a proposed path's top, and wasn't joined to the reactants and the product, so a higher one may lie on the way. Our H-terminated Si(100) is taken to keep all its H, but a dimer's loss of H₂ costs only 2.2 eV on average in r²SCAN+rVV10. So a hot face has some bare dimers, whose reactions are left out, and can outweigh those that are given.", "r²SCAN+rVV10": 0.85, "rev-vdW-DF2": 0.75, "optB88-vdW": 0.71, "HSE06-D3(BJ)": 0.87, "ωB97M-V": 1.43}, {"member": "TiN(111), with a full layer of O in the places of the next N, and H on one O in three", "note": "O–H* + hexyne → O–(hexyne·H)*. Its saddle is that of one stage of the reaction, and wasn't joined to the reactants and the product, so a higher one may lie on the way. Our oxidised TiN ends in a closed, ordered layer, in which each O is bonded to three Ti, with no terminal OH or open Ti. In r²SCAN+rVV10 at 250 °C, eight inhibitors reacted 3 to 26 decades more slowly on it than on our amorphous TiO₂, so a real, disordered oxide on TiN may be far more reactive.", "r²SCAN+rVV10": 0.07, "rev-vdW-DF2": 0.12, "optB88-vdW": -0.07}, {"member": "a disordered RuO₂ layer on Ru(0001), with 3.8 OH per nm² (a model of ruthenium's native oxide)", "note": "hexyne → C₆H₁₀*, with new covalent bonds. One of its bonds parts where no saddle was located, so its saddle is that of another stage.", "r²SCAN+rVV10": -0.24, "rev-vdW-DF2": -0.23, "optB88-vdW": -0.41}, {"member": "amorphous Al₂O₃ with 7.2 OH per nm²", "note": "O–H* + hexyne → O–(hexyne·H)*. Another proposed path, which might be lower, came to nothing in DFT. One of the face's protons moved to, or well towards, another atom under the bound molecule. The binding includes that, and no barrier to it was searched for.", "r²SCAN+rVV10": 0.93, "rev-vdW-DF2": 0.9, "optB88-vdW": 0.79, "HSE06-D3(BJ)": 1.06, "ωB97M-V": 1.29}, {"member": "amorphous HfO₂ with 6.7 OH per nm²", "note": "O–H* + hexyne → O–(hexyne·H)*. Its top is that of an earlier step, on the one way that DFT traced back from its path's start, and another way might be lower.", "r²SCAN+rVV10": 0.77, "rev-vdW-DF2": 0.88, "optB88-vdW": 0.69, "HSE06-D3(BJ)": 0.84, "ωB97M-V": 0.93}, {"member": "amorphous MoO₃ with 4.1 OH per nm² (a model of molybdenum's native oxide)", "note": "O–H* + hexyne → O–(hexyne·H)*. D3's coefficients for Mo switch near these structures, by a step of about 0.18 eV for each such atom, so HSE06-D3(BJ)'s values are less sure.", "rev-vdW-DF2": 0.22, "optB88-vdW": -0.05, "HSE06-D3(BJ)": 0.22}, {"member": "amorphous SiO₂ with 4.1 OH per nm²", "note": "O–H* + hexyne → O–(hexyne·H)*.", "r²SCAN+rVV10": 0.68, "rev-vdW-DF2": 0.64, "optB88-vdW": 0.51, "HSE06-D3(BJ)": 0.88, "ωB97M-V": 1.02}, {"member": "amorphous Si₃N₄ with 4.3 NH₂ and 4.3 NH per nm²", "note": "N–H* + hexyne → N–(hexyne·H)*.", "r²SCAN+rVV10": 1.15, "rev-vdW-DF2": 1.1, "optB88-vdW": 0.99, "HSE06-D3(BJ)": 1.15, "ωB97M-V": 1.34}, {"member": "amorphous Ta₂O₅ with 4.7 OH per nm²", "note": "O–H* + hexyne → O–(hexyne·H)*. Its top is the highest structure on the lowest way through all that DFT's search calculated, and may be no true saddle. ", "r²SCAN+rVV10": 0.32, "rev-vdW-DF2": 0.37, "optB88-vdW": 0.18, "HSE06-D3(BJ)": 0.33, "ωB97M-V": 0.59}, {"member": "amorphous TiO₂ with 4.1 OH per nm²", "note": "O–H* + hexyne → O–(hexyne·H)*. Its saddle is very loose, or another motion's.", "r²SCAN+rVV10": 0.12, "rev-vdW-DF2": 0.11, "optB88-vdW": -0.13, "HSE06-D3(BJ)": 0.09, "ωB97M-V": 0.28}, {"member": "amorphous WO₃ with 4.1 OH per nm² (a model of tungsten's native oxide)", "note": "O–H* + hexyne → O–(hexyne·H)*. D3's coefficients for W switch near these structures, by a step of about 0.13 eV for each such atom, so HSE06-D3(BJ)'s values are less sure.", "r²SCAN+rVV10": 0.12, "optB88-vdW": -0.04, "HSE06-D3(BJ)": 0.1}, {"member": "bare C54-TiSi₂(001)", "note": "hexyne → C₆H₉* + H*, by C–H scission. The bound molecule has a bond far longer than in the gas (C–C, by 22%), so it's only loosely called whole.", "r²SCAN+rVV10": -2.33, "rev-vdW-DF2": -2.19, "optB88-vdW": -2.09}, {"member": "bare Co(0001)", "note": "hexyne → C₆H₉* + H*, by C–H scission.", "r²SCAN+rVV10": -2.52, "rev-vdW-DF2": -2.39, "optB88-vdW": -2.2}, {"member": "bare Cu(111)", "note": "hexyne → C₆H₉* + H*, by C–H scission.", "r²SCAN+rVV10": -0.71, "rev-vdW-DF2": -0.2, "optB88-vdW": -0.06}, {"member": "bare Mo(110)", "note": "hexyne → C₆H₉* + H*, by C–H scission.", "r²SCAN+rVV10": -3.98, "rev-vdW-DF2": -3.65, "optB88-vdW": -3.46}, {"member": "bare Pt(111)", "note": "hexyne → C₆H₉* + H*, by C–H scission.", "r²SCAN+rVV10": -2.42, "rev-vdW-DF2": -1.95, "optB88-vdW": -1.77}, {"member": "bare Ru(0001)", "note": "hexyne → C₆H₉* + H*, by C–H scission.", "r²SCAN+rVV10": -3.21, "rev-vdW-DF2": -2.86, "optB88-vdW": -2.62}, {"member": "bare TiN(100)", "note": "hexyne → C₆H₉* + H*, by C–H scission, on the face's metal atoms.", "r²SCAN+rVV10": 0.21, "rev-vdW-DF2": 0.46, "optB88-vdW": 0.28}, {"member": "bare W(110)", "note": "hexyne → C₆H₉* + H*, by C–H scission.", "r²SCAN+rVV10": -4.5, "rev-vdW-DF2": -3.99, "optB88-vdW": -3.75}, {"member": "bare cubic TaN(100), distorted", "note": "hexyne → C₆H₉* + H*, by C–H scission, on the face's metal atoms. Our TaN(100) has only three planes, which may be too few. ", "r²SCAN+rVV10": -1.36, "rev-vdW-DF2": -0.9, "optB88-vdW": -1.03}, {"member": "hydroxylated monoclinic ZrO₂(-111), with 4.5 bridging OH per nm²", "note": "O–H* + hexyne → O–(hexyne·H)*. Its top is that of an earlier step, on the one way that DFT traced back from its path's start, and another way might be lower.", "r²SCAN+rVV10": 0.32, "rev-vdW-DF2": 0.43, "optB88-vdW": 0.27, "HSE06-D3(BJ)": 0.29, "ωB97M-V": 0.43}, {"member": "methylated amorphous SiO₂ (a model of SiOCH), with 2.8 Si–CH₃ and 1.4 OH per nm²", "note": "O–H* + hexyne → O–(hexyne·H)*.", "r²SCAN+rVV10": 1.25, "rev-vdW-DF2": 1.18, "optB88-vdW": 0.96, "HSE06-D3(BJ)": 1.32, "ωB97M-V": 1.4}, {"member": "wurtzite CoO(0001) with 5.7 bridging OH per nm² (a model of cobalt's native oxide)", "note": "O–H* + hexyne → O–(hexyne·H)*. Its top is that of an earlier step, on the one way that DFT traced back from its path's start, and another way might be lower. On the cobalt oxide, rev-vdW-DF2 and optB88-vdW nearly close the slab's gap (to 0.1 and 0.2 eV, against 0.9 in r²SCAN+rVV10 and 2.6 in HSE06-D3(BJ)), so their values there deserve less trust. For two layers' loss by heat they put the products 0.4 to 1.1 eV (18 to 36%) below r²SCAN+rVV10's, where HSE06-D3(BJ) put them 0.3 eV above.", "r²SCAN+rVV10": 0.4, "rev-vdW-DF2": -0.25, "optB88-vdW": -0.3, "HSE06-D3(BJ)": 1.6}, {"member": "β-Si₃N₄(0001) with 6.0 OH and 6.0 NH per nm²", "note": "O–H* + hexyne → O–(hexyne·H)*.", "r²SCAN+rVV10": 1.19, "rev-vdW-DF2": 1.12, "optB88-vdW": 0.98, "HSE06-D3(BJ)": 1.32, "ωB97M-V": 1.41}]}, {"quantity": "the fastest reaction's barrier from the bound molecule, in eV", "methods_and_checks": ["Plane-wave PAW DFT on slabs in the DFT code. Learned potentials proposed the structures, r²SCAN+rVV10 converged them, and any other method is a single point on those. Energies have no zero-point terms. The fastest of the searched reactions is taken for each member, by transition-state theory at 250 °C and 10 Pa, so its sort can change along the series. No rate can exceed the gas's collisions with a site. A star marks what is bound to the surface, and an amorphous face is one small patch, whose sites may not be typical. A product can fall back until its by-product leaves, or until a further step uses it up, which is assumed to take a second. An H atom that splits off an arriving molecule on a metal is assumed not to return. This method's transition states missed our check against measurements: r²SCAN+rVV10 put 18 of 19, mostly of small molecules on silicon and metals, lower against the gas than experiments do, and was off by 0.38 eV on average (76% of their mean size, or 3.7 decades in a rate at 250 °C), and rev-vdW-DF2 by 0.30 eV (59%). A second check judged r²SCAN+rVV10's mean errors by pass marks that we fixed beforehand. Its measurements are mostly of small molecules, and its desorptions mostly of weakly bound ones, near 200 K. The 55 free-energy barriers to desorption from metals were 22% off, mostly too high, which passes, but is no better than guessing one value for all (rev-vdW-DF2 was 30% off, mostly too low, and misses). Without Au and Ag r²SCAN+rVV10's error is 32%, which would miss. The 31 on bare oxides and graphite were 18% off, which passes (rev-vdW-DF2 was 29% off, and misses). The 20 prefactors of desorption were 1.5 decades off, mostly too high, which only just passes, but is no better than guessing one value for all. The 16 free-energy barriers to a first reaction on metals were 26% off, mostly too low, which misses (rev-vdW-DF2 was 26% off, mostly too low, and misses). The 14 free-energy barriers to a layer's decomposition on metals were 51% off, mostly too high, which misses, and is no better than guessing one value for all (rev-vdW-DF2 was 50% off, and misses). The worst was four times too high, in a perfect layer that left its fragments no free site, and 3 more layers gave no value. The 10 chances that a precursor reacts at a collision were 4.2 decades off, too high in 8, which misses, and is no better than guessing one value for all (rev-vdW-DF2 was 4.0 decades off, too high in 8, and misses). About half of those references are our estimates from the dose that saturates a face, whereas the calculation is for its best site. The 12 chances that H₂ or CH₄ reacts at a collision with a metal were 1.6 decades off, too high in 12, which passes (rev-vdW-DF2 was 1.0 decades off, too high in 10, and passes). The 43 full layers' densities were 27% off, which misses. On metals the outcome was right for 42 of 43 molecules that react on heating, and 18 of 27 that leave whole, which misses. Another 5 of its slowest cases hadn't ended. No rate was checked for a precursor of Mo, Ru or Hf, on a native oxide, or for any precursor on a layer. These are calculated steps on ideal slabs, and no forecast of whether or where a film grows, even where the methods agree. A rule that we built on such steps called 22 of 50 published cases of selective deposition rightly (44%), where always saying “no selectivity” gets 25."], "members": [{"member": "AlN(0001), with NH₂ on three in four of the top Al atoms and NH₃ on the rest", "note": "N–H* + hexyne → N–(hexyne·H)*. Its top is the highest structure on the lowest way through all that DFT's search calculated, and may be no true saddle. ", "r²SCAN+rVV10": 1.8, "rev-vdW-DF2": 1.73, "optB88-vdW": 1.81, "HSE06-D3(BJ)": 1.9, "ωB97M-V": 2.1}, {"member": "Cu₂O(100) with 5.6 bridging OH per nm² (a model of copper's native oxide)", "note": "O–H* + hexyne → O–(hexyne·H)*, with one of the face's O pulled off it and onto the C. Its top is that of an earlier step, on the one way that DFT traced back from its path's start, and another way might be lower.", "r²SCAN+rVV10": 1.24, "rev-vdW-DF2": 1.33, "optB88-vdW": 1.41, "HSE06-D3(BJ)": 1.98}, {"member": "Si(100)-(2×1), with one H on each dimer atom", "note": "Si–H* + hexyne → Si–(hexyne·H)*. Its saddle is DFT's version of a proposed path's top, and wasn't joined to the reactants and the product, so a higher one may lie on the way. Our H-terminated Si(100) is taken to keep all its H, but a dimer's loss of H₂ costs only 2.2 eV on average in r²SCAN+rVV10. So a hot face has some bare dimers, whose reactions are left out, and can outweigh those that are given.", "r²SCAN+rVV10": 1.21, "rev-vdW-DF2": 1.12, "optB88-vdW": 1.22, "HSE06-D3(BJ)": 1.34, "ωB97M-V": 1.88}, {"member": "TiN(111), with a full layer of O in the places of the next N, and H on one O in three", "note": "O–H* + hexyne → O–(hexyne·H)*. Its saddle is that of one stage of the reaction, and wasn't joined to the reactants and the product, so a higher one may lie on the way. Our oxidised TiN ends in a closed, ordered layer, in which each O is bonded to three Ti, with no terminal OH or open Ti. In r²SCAN+rVV10 at 250 °C, eight inhibitors reacted 3 to 26 decades more slowly on it than on our amorphous TiO₂, so a real, disordered oxide on TiN may be far more reactive.", "r²SCAN+rVV10": 0.94, "rev-vdW-DF2": 0.92, "optB88-vdW": 0.91}, {"member": "a disordered RuO₂ layer on Ru(0001), with 3.8 OH per nm² (a model of ruthenium's native oxide)", "note": "hexyne → C₆H₁₀*, with new covalent bonds. One of its bonds parts where no saddle was located, so its saddle is that of another stage.", "r²SCAN+rVV10": 1.16, "rev-vdW-DF2": 0.78, "optB88-vdW": 0.82}, {"member": "amorphous Al₂O₃ with 7.2 OH per nm²", "note": "O–H* + hexyne → O–(hexyne·H)*. Another proposed path, which might be lower, came to nothing in DFT. One of the face's protons moved to, or well towards, another atom under the bound molecule. The binding includes that, and no barrier to it was searched for.", "r²SCAN+rVV10": 1.77, "rev-vdW-DF2": 1.6, "optB88-vdW": 1.69, "HSE06-D3(BJ)": 1.94, "ωB97M-V": 2.13}, {"member": "amorphous HfO₂ with 6.7 OH per nm²", "note": "O–H* + hexyne → O–(hexyne·H)*. Its top is that of an earlier step, on the one way that DFT traced back from its path's start, and another way might be lower.", "r²SCAN+rVV10": 1.72, "rev-vdW-DF2": 1.65, "optB88-vdW": 1.7, "HSE06-D3(BJ)": 1.89, "ωB97M-V": 1.97}, {"member": "amorphous MoO₃ with 4.1 OH per nm² (a model of molybdenum's native oxide)", "note": "O–H* + hexyne → O–(hexyne·H)*. D3's coefficients for Mo switch near these structures, by a step of about 0.18 eV for each such atom, so HSE06-D3(BJ)'s values are less sure.", "rev-vdW-DF2": 0.72, "optB88-vdW": 0.66, "HSE06-D3(BJ)": 0.9}, {"member": "amorphous SiO₂ with 4.1 OH per nm²", "note": "O–H* + hexyne → O–(hexyne·H)*.", "r²SCAN+rVV10": 1.56, "rev-vdW-DF2": 1.46, "optB88-vdW": 1.52, "HSE06-D3(BJ)": 1.81, "ωB97M-V": 1.88}, {"member": "amorphous Si₃N₄ with 4.3 NH₂ and 4.3 NH per nm²", "note": "N–H* + hexyne → N–(hexyne·H)*.", "r²SCAN+rVV10": 1.89, "rev-vdW-DF2": 1.79, "optB88-vdW": 1.88, "HSE06-D3(BJ)": 1.98, "ωB97M-V": 2.16}, {"member": "amorphous Ta₂O₅ with 4.7 OH per nm²", "note": "O–H* + hexyne → O–(hexyne·H)*. Its top is the highest structure on the lowest way through all that DFT's search calculated, and may be no true saddle. ", "r²SCAN+rVV10": 1.32, "rev-vdW-DF2": 1.25, "optB88-vdW": 1.27, "HSE06-D3(BJ)": 1.45, "ωB97M-V": 1.59}, {"member": "amorphous TiO₂ with 4.1 OH per nm²", "note": "O–H* + hexyne → O–(hexyne·H)*. Its saddle is very loose, or another motion's.", "r²SCAN+rVV10": 1.06, "rev-vdW-DF2": 0.95, "optB88-vdW": 0.96, "HSE06-D3(BJ)": 1.17, "ωB97M-V": 1.25}, {"member": "amorphous WO₃ with 4.1 OH per nm² (a model of tungsten's native oxide)", "note": "O–H* + hexyne → O–(hexyne·H)*. D3's coefficients for W switch near these structures, by a step of about 0.13 eV for each such atom, so HSE06-D3(BJ)'s values are less sure.", "r²SCAN+rVV10": 1.03, "rev-vdW-DF2": 0.99, "optB88-vdW": 1.0, "HSE06-D3(BJ)": 0.94}, {"member": "bare C54-TiSi₂(001)", "note": "hexyne → C₆H₉* + H*, by C–H scission. The bound molecule has a bond far longer than in the gas (C–C, by 22%), so it's only loosely called whole.", "r²SCAN+rVV10": 0.68, "rev-vdW-DF2": 0.62, "optB88-vdW": 0.62}, {"member": "bare Co(0001)", "note": "hexyne → C₆H₉* + H*, by C–H scission.", "r²SCAN+rVV10": 0.64, "rev-vdW-DF2": 0.52, "optB88-vdW": 0.62}, {"member": "bare Cu(111)", "note": "hexyne → C₆H₉* + H*, by C–H scission.", "r²SCAN+rVV10": 1.2, "rev-vdW-DF2": 1.21, "optB88-vdW": 1.3}, {"member": "bare Mo(110)", "note": "hexyne → C₆H₉* + H*, by C–H scission.", "r²SCAN+rVV10": 0.53, "rev-vdW-DF2": 0.49, "optB88-vdW": 0.54}, {"member": "bare Pt(111)", "note": "hexyne → C₆H₉* + H*, by C–H scission.", "r²SCAN+rVV10": 0.84, "rev-vdW-DF2": 0.89, "optB88-vdW": 1.02}, {"member": "bare Ru(0001)", "note": "hexyne → C₆H₉* + H*, by C–H scission.", "r²SCAN+rVV10": 0.36, "rev-vdW-DF2": 0.35, "optB88-vdW": 0.42}, {"member": "bare TiN(100)", "note": "hexyne → C₆H₉* + H*, by C–H scission, on the face's metal atoms.", "r²SCAN+rVV10": 1.34, "rev-vdW-DF2": 1.21, "optB88-vdW": 1.23}, {"member": "bare W(110)", "note": "hexyne → C₆H₉* + H*, by C–H scission.", "r²SCAN+rVV10": 0.53, "rev-vdW-DF2": 0.49, "optB88-vdW": 0.55}, {"member": "bare cubic TaN(100), distorted", "note": "hexyne → C₆H₉* + H*, by C–H scission, on the face's metal atoms. Our TaN(100) has only three planes, which may be too few. ", "r²SCAN+rVV10": 1.11, "rev-vdW-DF2": 1.17, "optB88-vdW": 1.21}, {"member": "hydroxylated monoclinic ZrO₂(-111), with 4.5 bridging OH per nm²", "note": "O–H* + hexyne → O–(hexyne·H)*. Its top is that of an earlier step, on the one way that DFT traced back from its path's start, and another way might be lower.", "r²SCAN+rVV10": 1.13, "rev-vdW-DF2": 1.1, "optB88-vdW": 1.15, "HSE06-D3(BJ)": 1.24, "ωB97M-V": 1.28}, {"member": "methylated amorphous SiO₂ (a model of SiOCH), with 2.8 Si–CH₃ and 1.4 OH per nm²", "note": "O–H* + hexyne → O–(hexyne·H)*.", "r²SCAN+rVV10": 2.01, "rev-vdW-DF2": 1.9, "optB88-vdW": 1.9, "HSE06-D3(BJ)": 2.17, "ωB97M-V": 2.19}, {"member": "wurtzite CoO(0001) with 5.7 bridging OH per nm² (a model of cobalt's native oxide)", "note": "O–H* + hexyne → O–(hexyne·H)*. Its top is that of an earlier step, on the one way that DFT traced back from its path's start, and another way might be lower. On the cobalt oxide, rev-vdW-DF2 and optB88-vdW nearly close the slab's gap (to 0.1 and 0.2 eV, against 0.9 in r²SCAN+rVV10 and 2.6 in HSE06-D3(BJ)), so their values there deserve less trust. For two layers' loss by heat they put the products 0.4 to 1.1 eV (18 to 36%) below r²SCAN+rVV10's, where HSE06-D3(BJ) put them 0.3 eV above.", "r²SCAN+rVV10": 1.15, "rev-vdW-DF2": 0.29, "optB88-vdW": 0.45, "HSE06-D3(BJ)": 2.3}, {"member": "β-Si₃N₄(0001) with 6.0 OH and 6.0 NH per nm²", "note": "O–H* + hexyne → O–(hexyne·H)*.", "r²SCAN+rVV10": 1.84, "rev-vdW-DF2": 1.69, "optB88-vdW": 1.73, "HSE06-D3(BJ)": 1.99, "ωB97M-V": 2.1}]}, {"quantity": "the fastest reaction's effective free-energy barrier G at 250 °C and 10 Pa, in eV, such that its rate for a site is (kT/h) exp(−G/kT)", "methods_and_checks": ["Plane-wave PAW DFT on slabs in the DFT code. Learned potentials proposed the structures, r²SCAN+rVV10 converged them, and any other method is a single point on those. Energies have no zero-point terms. The fastest of the searched reactions is taken for each member, by transition-state theory at 250 °C and 10 Pa, so its sort can change along the series. No rate can exceed the gas's collisions with a site. A star marks what is bound to the surface, and an amorphous face is one small patch, whose sites may not be typical. A product can fall back until its by-product leaves, or until a further step uses it up, which is assumed to take a second. An H atom that splits off an arriving molecule on a metal is assumed not to return. This method's transition states missed our check against measurements: r²SCAN+rVV10 put 18 of 19, mostly of small molecules on silicon and metals, lower against the gas than experiments do, and was off by 0.38 eV on average (76% of their mean size, or 3.7 decades in a rate at 250 °C), and rev-vdW-DF2 by 0.30 eV (59%). A second check judged r²SCAN+rVV10's mean errors by pass marks that we fixed beforehand. Its measurements are mostly of small molecules, and its desorptions mostly of weakly bound ones, near 200 K. The 55 free-energy barriers to desorption from metals were 22% off, mostly too high, which passes, but is no better than guessing one value for all (rev-vdW-DF2 was 30% off, mostly too low, and misses). Without Au and Ag r²SCAN+rVV10's error is 32%, which would miss. The 31 on bare oxides and graphite were 18% off, which passes (rev-vdW-DF2 was 29% off, and misses). The 20 prefactors of desorption were 1.5 decades off, mostly too high, which only just passes, but is no better than guessing one value for all. The 16 free-energy barriers to a first reaction on metals were 26% off, mostly too low, which misses (rev-vdW-DF2 was 26% off, mostly too low, and misses). The 14 free-energy barriers to a layer's decomposition on metals were 51% off, mostly too high, which misses, and is no better than guessing one value for all (rev-vdW-DF2 was 50% off, and misses). The worst was four times too high, in a perfect layer that left its fragments no free site, and 3 more layers gave no value. The 10 chances that a precursor reacts at a collision were 4.2 decades off, too high in 8, which misses, and is no better than guessing one value for all (rev-vdW-DF2 was 4.0 decades off, too high in 8, and misses). About half of those references are our estimates from the dose that saturates a face, whereas the calculation is for its best site. The 12 chances that H₂ or CH₄ reacts at a collision with a metal were 1.6 decades off, too high in 12, which passes (rev-vdW-DF2 was 1.0 decades off, too high in 10, and passes). The 43 full layers' densities were 27% off, which misses. On metals the outcome was right for 42 of 43 molecules that react on heating, and 18 of 27 that leave whole, which misses. Another 5 of its slowest cases hadn't ended. No rate was checked for a precursor of Mo, Ru or Hf, on a native oxide, or for any precursor on a layer. These are calculated steps on ideal slabs, and no forecast of whether or where a film grows, even where the methods agree. A rule that we built on such steps called 22 of 50 published cases of selective deposition rightly (44%), where always saying “no selectivity” gets 25."], "members": [{"member": "AlN(0001), with NH₂ on three in four of the top Al atoms and NH₃ on the rest", "note": "N–H* + hexyne → N–(hexyne·H)*. Its top is the highest structure on the lowest way through all that DFT's search calculated, and may be no true saddle. In r²SCAN+rVV10 that rate is 10^-13.7 s⁻¹.", "r²SCAN+rVV10": 2.77, "rev-vdW-DF2": 2.78, "optB88-vdW": 2.67, "HSE06-D3(BJ)": 2.87, "ωB97M-V": 3.01}, {"member": "Cu₂O(100) with 5.6 bridging OH per nm² (a model of copper's native oxide)", "note": "O–H* + hexyne → O–(hexyne·H)*, with one of the face's O pulled off it and onto the C. Its top is that of an earlier step, on the one way that DFT traced back from its path's start, and another way might be lower. In r²SCAN+rVV10 that rate is 10^-5.9 s⁻¹.", "r²SCAN+rVV10": 1.96, "rev-vdW-DF2": 2.21, "optB88-vdW": 2.12, "HSE06-D3(BJ)": 2.65}, {"member": "Si(100)-(2×1), with one H on each dimer atom", "note": "Si–H* + hexyne → Si–(hexyne·H)*. Its saddle is DFT's version of a proposed path's top, and wasn't joined to the reactants and the product, so a higher one may lie on the way. In r²SCAN+rVV10 that rate is 10^-8.8 s⁻¹. Our H-terminated Si(100) is taken to keep all its H, but a dimer's loss of H₂ costs only 2.2 eV on average in r²SCAN+rVV10. So a hot face has some bare dimers, whose reactions are left out, and can outweigh those that are given.", "r²SCAN+rVV10": 2.27, "rev-vdW-DF2": 2.16, "optB88-vdW": 2.12, "HSE06-D3(BJ)": 2.28, "ωB97M-V": 2.85}, {"member": "TiN(111), with a full layer of O in the places of the next N, and H on one O in three", "note": "O–H* + hexyne → O–(hexyne·H)*. Its saddle is that of one stage of the reaction, and wasn't joined to the reactants and the product, so a higher one may lie on the way. No value is given, since a reaction is crossed far faster than any lasts, so that the rate would rest on what happens next. Our oxidised TiN ends in a closed, ordered layer, in which each O is bonded to three Ti, with no terminal OH or open Ti. In r²SCAN+rVV10 at 250 °C, eight inhibitors reacted 3 to 26 decades more slowly on it than on our amorphous TiO₂, so a real, disordered oxide on TiN may be far more reactive."}, {"member": "a disordered RuO₂ layer on Ru(0001), with 3.8 OH per nm² (a model of ruthenium's native oxide)", "note": "hexyne → C₆H₁₀*, with new covalent bonds. One of its bonds parts where no saddle was located, so its saddle is that of another stage. In r²SCAN+rVV10 that rate is 10^0.6 s⁻¹.", "r²SCAN+rVV10": 1.29, "rev-vdW-DF2": 1.29, "optB88-vdW": 1.12}, {"member": "amorphous Al₂O₃ with 7.2 OH per nm²", "note": "O–H* + hexyne → O–(hexyne·H)*. Another proposed path, which might be lower, came to nothing in DFT. In r²SCAN+rVV10 that rate is 10^-10.0 s⁻¹. One of the face's protons moved to, or well towards, another atom under the bound molecule. The binding includes that, and no barrier to it was searched for.", "r²SCAN+rVV10": 2.4, "rev-vdW-DF2": 2.37, "optB88-vdW": 2.25, "HSE06-D3(BJ)": 2.53, "ωB97M-V": 2.75}, {"member": "amorphous HfO₂ with 6.7 OH per nm²", "note": "O–H* + hexyne → O–(hexyne·H)*. Its top is that of an earlier step, on the one way that DFT traced back from its path's start, and another way might be lower. In r²SCAN+rVV10 that rate is 10^-9.9 s⁻¹.", "r²SCAN+rVV10": 2.38, "rev-vdW-DF2": 2.49, "optB88-vdW": 2.3, "HSE06-D3(BJ)": 2.45, "ωB97M-V": 2.54}, {"member": "amorphous MoO₃ with 4.1 OH per nm² (a model of molybdenum's native oxide)", "note": "O–H* + hexyne → O–(hexyne·H)*. In r²SCAN+rVV10 that rate is 10^-2.9 s⁻¹. D3's coefficients for Mo switch near these structures, by a step of about 0.18 eV for each such atom, so HSE06-D3(BJ)'s values are less sure.", "rev-vdW-DF2": 1.71, "optB88-vdW": 1.44, "HSE06-D3(BJ)": 1.71}, {"member": "amorphous SiO₂ with 4.1 OH per nm²", "note": "O–H* + hexyne → O–(hexyne·H)*. In r²SCAN+rVV10 that rate is 10^-7.3 s⁻¹.", "r²SCAN+rVV10": 2.11, "rev-vdW-DF2": 2.06, "optB88-vdW": 1.94, "HSE06-D3(BJ)": 2.31, "ωB97M-V": 2.45}, {"member": "amorphous Si₃N₄ with 4.3 NH₂ and 4.3 NH per nm²", "note": "N–H* + hexyne → N–(hexyne·H)*. In r²SCAN+rVV10 that rate is 10^-13.3 s⁻¹.", "r²SCAN+rVV10": 2.73, "rev-vdW-DF2": 2.68, "optB88-vdW": 2.57, "HSE06-D3(BJ)": 2.73, "ωB97M-V": 2.92}, {"member": "amorphous Ta₂O₅ with 4.7 OH per nm²", "note": "O–H* + hexyne → O–(hexyne·H)*. Its top is the highest structure on the lowest way through all that DFT's search calculated, and may be no true saddle. In r²SCAN+rVV10 that rate is 10^-4.2 s⁻¹.", "r²SCAN+rVV10": 1.79, "rev-vdW-DF2": 1.84, "optB88-vdW": 1.65, "HSE06-D3(BJ)": 1.8, "ωB97M-V": 2.06}, {"member": "amorphous TiO₂ with 4.1 OH per nm²", "note": "O–H* + hexyne → O–(hexyne·H)*. Its saddle is very loose, or another motion's. No value is given, since a reaction is crossed far faster than any lasts, so that the rate would rest on what happens next."}, {"member": "amorphous WO₃ with 4.1 OH per nm² (a model of tungsten's native oxide)", "note": "O–H* + hexyne → O–(hexyne·H)*. In r²SCAN+rVV10 that rate is 10^-1.6 s⁻¹. D3's coefficients for W switch near these structures, by a step of about 0.13 eV for each such atom, so HSE06-D3(BJ)'s values are less sure.", "r²SCAN+rVV10": 1.52, "rev-vdW-DF2": 1.56, "optB88-vdW": 1.36, "HSE06-D3(BJ)": 1.5}, {"member": "bare C54-TiSi₂(001)", "note": "hexyne → C₆H₉* + H*, by C–H scission. In r²SCAN+rVV10 that rate is 10^4.4 s⁻¹. By r²SCAN+rVV10 at 250 °C its H could return within a second, so its rate holds only if that H is carried off. Even unreacted, the molecule stays bound for over a second. The bound molecule has a bond far longer than in the gas (C–C, by 22%), so it's only loosely called whole.", "r²SCAN+rVV10": 0.9, "rev-vdW-DF2": 0.9, "optB88-vdW": 0.9}, {"member": "bare Co(0001)", "note": "hexyne → C₆H₉* + H*, by C–H scission. In r²SCAN+rVV10 that rate is 10^4.4 s⁻¹. By r²SCAN+rVV10 at 250 °C its H could return within a second, so its rate holds only if that H is carried off. Even unreacted, the molecule stays bound for over a second.", "r²SCAN+rVV10": 0.9, "rev-vdW-DF2": 0.9, "optB88-vdW": 0.9}, {"member": "bare Cu(111)", "note": "hexyne → C₆H₉* + H*, by C–H scission. In r²SCAN+rVV10 that rate is 10^3.5 s⁻¹. By r²SCAN+rVV10 at 250 °C its H could return within a second, so its rate holds only if that H is carried off.", "r²SCAN+rVV10": 0.99, "rev-vdW-DF2": 1.11, "optB88-vdW": 1.25}, {"member": "bare Mo(110)", "note": "hexyne → C₆H₉* + H*, by C–H scission. In r²SCAN+rVV10 that rate is 10^4.4 s⁻¹. By r²SCAN+rVV10 at 250 °C its H could return within a second, so its rate holds only if that H is carried off. Even unreacted, the molecule stays bound for over a second.", "r²SCAN+rVV10": 0.9, "rev-vdW-DF2": 0.9, "optB88-vdW": 0.9}, {"member": "bare Pt(111)", "note": "hexyne → C₆H₉* + H*, by C–H scission. In r²SCAN+rVV10 that rate is 10^4.4 s⁻¹. By r²SCAN+rVV10 at 250 °C its H could return within a second, so its rate holds only if that H is carried off. Even unreacted, the molecule stays bound for over a second.", "r²SCAN+rVV10": 0.9, "rev-vdW-DF2": 0.9, "optB88-vdW": 0.94}, {"member": "bare Ru(0001)", "note": "hexyne → C₆H₉* + H*, by C–H scission. In r²SCAN+rVV10 that rate is 10^4.4 s⁻¹. By r²SCAN+rVV10 at 250 °C its H could return within a second, so its rate holds only if that H is carried off. Even unreacted, the molecule stays bound for over a second.", "r²SCAN+rVV10": 0.9, "rev-vdW-DF2": 0.9, "optB88-vdW": 0.9}, {"member": "bare TiN(100)", "note": "hexyne → C₆H₉* + H*, by C–H scission, on the face's metal atoms. In r²SCAN+rVV10 that rate is 10^-1.0 s⁻¹. By r²SCAN+rVV10 at 250 °C its H could return within a second, so its rate holds only if that H is carried off.", "r²SCAN+rVV10": 1.45, "rev-vdW-DF2": 1.71, "optB88-vdW": 1.52}, {"member": "bare W(110)", "note": "hexyne → C₆H₉* + H*, by C–H scission. In r²SCAN+rVV10 that rate is 10^4.4 s⁻¹. By r²SCAN+rVV10 at 250 °C its H could return within a second, so its rate holds only if that H is carried off. Even unreacted, the molecule stays bound for over a second.", "r²SCAN+rVV10": 0.9, "rev-vdW-DF2": 0.9, "optB88-vdW": 0.9}, {"member": "bare cubic TaN(100), distorted", "note": "hexyne → C₆H₉* + H*, by C–H scission, on the face's metal atoms. In r²SCAN+rVV10 that rate is 10^2.5 s⁻¹. Even unreacted, the molecule stays bound for over a second. Our TaN(100) has only three planes, which may be too few. ", "r²SCAN+rVV10": 1.09, "rev-vdW-DF2": 1.15, "optB88-vdW": 1.19}, {"member": "hydroxylated monoclinic ZrO₂(-111), with 4.5 bridging OH per nm²", "note": "O–H* + hexyne → O–(hexyne·H)*. Its top is that of an earlier step, on the one way that DFT traced back from its path's start, and another way might be lower. In r²SCAN+rVV10 that rate is 10^-4.6 s⁻¹.", "r²SCAN+rVV10": 1.83, "rev-vdW-DF2": 1.96, "optB88-vdW": 1.83, "HSE06-D3(BJ)": 1.79, "ωB97M-V": 1.96}, {"member": "methylated amorphous SiO₂ (a model of SiOCH), with 2.8 Si–CH₃ and 1.4 OH per nm²", "note": "O–H* + hexyne → O–(hexyne·H)*. In r²SCAN+rVV10 that rate is 10^-12.6 s⁻¹.", "r²SCAN+rVV10": 2.67, "rev-vdW-DF2": 2.59, "optB88-vdW": 2.37, "HSE06-D3(BJ)": 2.73, "ωB97M-V": 2.81}, {"member": "wurtzite CoO(0001) with 5.7 bridging OH per nm² (a model of cobalt's native oxide)", "note": "O–H* + hexyne → O–(hexyne·H)*. Its top is that of an earlier step, on the one way that DFT traced back from its path's start, and another way might be lower. In r²SCAN+rVV10 that rate is 10^-5.5 s⁻¹. On the cobalt oxide, rev-vdW-DF2 and optB88-vdW nearly close the slab's gap (to 0.1 and 0.2 eV, against 0.9 in r²SCAN+rVV10 and 2.6 in HSE06-D3(BJ)), so their values there deserve less trust. For two layers' loss by heat they put the products 0.4 to 1.1 eV (18 to 36%) below r²SCAN+rVV10's, where HSE06-D3(BJ) put them 0.3 eV above.", "r²SCAN+rVV10": 1.93, "rev-vdW-DF2": 1.28, "optB88-vdW": 1.23, "HSE06-D3(BJ)": 3.13}, {"member": "β-Si₃N₄(0001) with 6.0 OH and 6.0 NH per nm²", "note": "O–H* + hexyne → O–(hexyne·H)*. In r²SCAN+rVV10 that rate is 10^-11.3 s⁻¹.", "r²SCAN+rVV10": 2.53, "rev-vdW-DF2": 2.46, "optB88-vdW": 2.32, "HSE06-D3(BJ)": 2.65, "ωB97M-V": 2.75}]}]}